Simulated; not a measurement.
{"formula": "KAsP2O8", "space_group": "P-3", "property": "band gap", "method": {"name": "HSE06, without phonons or spin–orbit coupling, but for the values that name the coupling", "program": "dft", "known_error": "In our tests on crystals other than halides to which it gave 4 to 6 eV, HSE06 missed 14 measured band gaps by 0.4 eV on average, nearly always too narrow, and 28 edges of absorption by as much, either way."}, "notes": ["HSE06's band edges were sought on its k-mesh, at points where the ground state's bands lie at or near their edges, and where its own levels pointed to a narrower gap. So a place that symmetry doesn't fix is usually taken from those bands, and is only rough.", "Coordinates of k are in the reciprocal axes of the conventional cell."], "values": {"band_gap_eV": 5.48, "gap_type": "indirect", "valence_top_at": "A", "conduction_bottom_at": "Γ", "least_direct_gap_eV": 5.65, "least_direct_gap_at": "near k = (0, 0, 0.2)", "band_gap_with_spin_orbit_eV": 5.48}, "structure": {"cell": {"a": 4.624, "c": 8.46}, "sites": [["K", "1a", 0, 0, 0], ["As", "1b", 0, 0, 0.5], ["P", "2d", "1/3", "2/3", 0.3054], ["O", "2d", "1/3", "2/3", 0.1308], ["O", "6g", 0.0402, 0.3335, 0.3725]], "relaxed_in": "r²SCAN", "starting_structure": "a calculated one from the Open Quantum Materials Database"}, "ground_state": {"method": "r²SCAN", "program": "dft", "energy_above_hull_meV_per_atom": 0, "band_gap_eV": 4.23, "magnetic_order": "none"}, "notes_on_the_results": {"notes": ["Spin–orbit coupling doesn't change the gap in r²SCAN on this structure, and so is taken not to change HSE06's."]}, "run_times": {"this_property": ["HSE06 single point with band energies (12 atoms, 36 k-points, bands at 5 k-points): 11 s on 16 vCPUs (Intel Xeon).", "r²SCAN+SOC single point with band energies (12 atoms, 75 k-points, with a search for the band edges over many further k-points): 9 s on 16 vCPUs (Intel Xeon).", "Together these used 5.3 vCPU-minutes.", "Of these, the runs added for a study of the band edges with spin–orbit coupling (methods run: r²SCAN+SOC) used 2.4 vCPU-minutes.", "A calculation may also rest on runs that weren't added for it."]}}